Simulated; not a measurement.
{"formula": "K4SrU3O12", "space_group": "Im-3m", "property": "lattice thermal conductivity", "of": {"temperature_K": 300}, "method": {"name": "harmonic phonons by finite displacements in r²SCAN", "program": "Our DFT code for the forces and phonopy 4.13 for the interpolation, with our own scripts for the force constants and sums", "known_error": "In our tests of r²SCAN, 11 of 136 crystals with a measured structure had an imaginary mode, and in 7 crystals whose lowest mode was at 20i to 73i cm⁻¹, VASP's lay within 9 cm⁻¹ of it."}, "notes": ["The vibrations are calculated without spin–orbit coupling, which can shift them with such heavy atoms.", "The remaining notes are on the crystal's structure and ground state.", "Where empty 5f levels set the gap, that in r²SCAN can be far narrower than a hybrid functional's, and we haven't tested it against measurement.", "With spin–orbit coupling a gap in r²SCAN is usually too narrow, so it needn't be nearer the real one than the gap without."], "caution": "Some of these results are doubtful; see the notes after them.", "structure": {"cell": {"a": 8.702}, "sites": [["K", "8c", 0.25, 0.25, 0.25], ["Sr", "2a", 0, 0, 0], ["U", "6b", 0, 0.5, 0.5], ["O", "12d", 0.25, 0, 0.5], ["O", "12e", 0.2785, 0, 0]], "relaxed_in": "r²SCAN", "starting_structure": "a measured one from the Crystallography Open Database"}, "values": {"conductivity_W_per_m_K": null}, "ground_state": {"method": "r²SCAN", "program": "our DFT code", "energy_above_hull_meV_per_atom": 0, "magnetic_order": "none"}, "notes_on_the_results": {"notes": ["No conductivity was calculated, since the Boltzmann equation needs every phonon to be real.", "There are imaginary modes at 2 of the 3 wavevectors that were calculated. The lowest calculated mode is 55i cm⁻¹ at H. It has 100% of its kinetic energy on O. O moves furthest. So the crystal would distort at 0 K, unless zero-point motion prevents it. Heat can make such a structure stable, which harmonic phonons can't show."]}, "run_times": {"this_property": ["Our DFT code, r²SCAN single point (20 atoms, 4×4×4 k-mesh): 14 s on 4 vCPUs (AMD EPYC).", "Our DFT code, r²SCAN single point, 19 runs: from 12 s (20 atoms, 4×4×4 k-mesh) to 35 s (40 atoms, 32 k-points) on 16 vCPUs (AMD EPYC), summing to 7.9 min.", "Our DFT code, r²SCAN DFPT permittivity and Born charges with their ground state (20 atoms, 4×4×4 k-mesh, 4×4×4 k-mesh for the field's response in a reduced basis): 82 s on 16 vCPUs (AMD EPYC).", "phonopy, phonon spectrum and thermal properties from given force constants (20 atoms): 3 s on 4 vCPUs (AMD EPYC).", "phonopy, phonon density of states from given force constants (20 atoms): 2 s on 4 vCPUs (AMD EPYC).", "Together these used 2.5 vCPU-hours."]}}